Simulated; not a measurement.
{"formula": "LaVO4", "space_group": "P2_1/c", "property": "a calculation that gave no result", "of": "the paramagnet's gap, local moments and mass enhancement, from its d electrons' repulsion", "method": {"name": "DFT+DMFT, starting from the crystal as relaxed in r²SCAN", "program": "Quantum ESPRESSO 7.5", "settings": {"double_counting": "following", "bands": "pbesol", "kelvin": 600, "anion_u": true}, "in_general": "Dynamical mean-field theory solves open d shells' density–density repulsion by quantum Monte Carlo, without magnetic order, spin–orbit coupling or correlations between atoms. It starts from DFT, with a fixed U lowering anions' p levels. U is from linear response (±0.5 eV), and J 70% of the atom's. Gaps are mostly within 1 eV of measurement (Fe₂O₃'s is nearly doubled), γ within about threefold. Some Mott insulators stay metallic. This calculation starts from PBEsol's bands. In our tests its gaps on r²SCAN's and PBEsol's bands differed by up to about 0.8 eV, either way. On r²SCAN's its γ was lower in 9 of 10 metals, typically by 15%, and so further below measurement in 8. On r²SCAN's bands over a third of the high-spin oxides of Mn, Fe and Co didn't settle, and so got no values. On PBEsol's, the fluoride MnF₂'s gap is 2 to 4 eV too narrow. Quantum ESPRESSO gives the bands and U. TRIQS gives the orbitals and lattice sums, and w2dynamics the Monte Carlo, which TRIQS repeats. Our own scripts run the loop, fit the self-energy, and derive gaps, masses and γ."}, "notes": ["Its times may leave out other runs that it had begun."], "structure": {"cell": {"a": 6.724, "b": 7.29, "c": 8.4, "beta": 125.73}, "sites": [["La", "4e", 0.1756, 0.1564, 0.2781], ["V", "4e", 0.3138, 0.6649, 0.1988], ["O", "4e", 0.1116, 0.6562, 0.6141], ["O", "4e", 0.1814, 0.0016, 0.7541], ["O", "4e", 0.3424, 0.6054, 0.0181], ["O", "4e", 0.391, 0.2202, 0.1183]], "relaxed_in": "r²SCAN", "starting_structure": "a measured one from the Crystallography Open Database"}, "notes_on_the_results": {"notes": ["In PBEsol without spin, the d shell of V has under 0.25 states in the nearest 1.5 eV of the filled bands or of the empty ones. That is this method's cut-off, so it finds no open shell to correlate."]}, "run_times": {"this_calculation": ["Quantum ESPRESSO, PBEsol ground state with its orbital projections (24 atoms): 37 s on 16 vCPUs (Intel Xeon)."]}}